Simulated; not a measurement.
{"formula": "Cu4NiGe2S7", "space_group": "C2", "property": "orbital make-up of the electronic states", "method": {"name": "r²SCAN, with Löwdin's projections of the states", "program": "our DFT code", "known_error": "In our tests on 61 crystals, our DFT code and VASP agreed within 0.05 eV on a centre and 1 point on a share nine times in ten, but another choice of orbitals often changes a share by 10 to 60% of itself, and typically moves a centre by 0.1 eV, or by 0.3 for an early metal's d and 0.7 for a metal's p."}, "notes": ["Our DFT code projects the states on free atoms' orbitals, made orthogonal by Löwdin's method, and our own script averages over energy, so counts and shares are approximate.", "A shell's centre is the mean energy of the middle 80% of its filled states, over all its element's atoms, and its marks are the means around their 10% and 90% points. Its count includes its share of the bonds, so a formally empty shell has one too.", "Energies are from the Fermi level, and states are counted down to −12 eV, or −17 for Ge 4s, Ge 4p and S 3p. A shell may have gaps between its marks, so its centre is a mean and needn't be a level. Weight in a distant band can pull a mark far out, and the centre too.", "Densities of states are of both spins, and are converged to about 5%, except beside narrow peaks and in dips. Those at the Fermi level are averaged over about 0.1 eV, so beside a steep edge they take in its tail.", "The rest of the states lies in shells that aren't named, such as most elements' outer s, or in no orbital, as between the atoms. Most metals' empty p shells aren't projected on, so their neighbours' counts and shares take in part of that weight.", "The remaining notes are on the crystal's structure and ground state.", "r²SCAN can give a metal moments that are too large, or that the real one lacks, and can choose the wrong order."], "caution": "The crystal's structure or ground state is in some doubt; see the notes after the results.", "structure": {"cell": {"a": 11.815, "b": 5.215, "c": 8.293, "beta": 99.03}, "sites": [["Cu", "4c", 0.14, 0, 0.4286], ["Cu", "4c", 0.2041, 0.4964, 0.1426], ["Ni", "2a", 0, 0.9634, 0], ["Ge", "4c", 0.0776, 0.4752, 0.72], ["S", "2b", 0, 0.7328, 0.5], ["S", "4c", 0.0651, 0.2351, 0.2079], ["S", "4c", 0.1485, 0.7489, 0.921], ["S", "4c", 0.2182, 0.2456, 0.6427]], "relaxed_in": "r²SCAN", "starting_structure": "a calculated one from the Materials Project"}, "values": {"filled_shells": {"Cu 3d": {"electrons_per_atom": 9.7, "centre_eV": -2.33, "lower_mark_eV": -4.5, "upper_mark_eV": -1.1}, "Ni 3d": {"electrons_per_atom": 8.6, "centre_eV": -2.82, "lower_mark_eV": -5.0, "upper_mark_eV": -1.2}, "Ge 4s": {"electrons_per_atom": 1.3, "centre_eV": -10.92, "lower_mark_eV": -15.8, "upper_mark_eV": -5.3}, "Ge 4p": {"electrons_per_atom": 2.2, "centre_eV": null, "lower_mark_eV": null, "upper_mark_eV": -2.5}, "S 3p": {"electrons_per_atom": 4.7, "centre_eV": -4.57, "lower_mark_eV": -7.0, "upper_mark_eV": -1.2}}, "states_at_the_fermi_level_per_eV_per_atom": 0.046, "mean_states_per_eV_per_atom_in_ranges_from_the_fermi_level": {"−1.5 to 0 eV": 0.68, "−0.3 to 0 eV": 0.073, "0 to 0.3 eV": 0.31, "0 to 1.5 eV": 0.17}, "shares_at_the_fermi_level_percent": {"Ni 3d": 47, "S 3p": 28, "Cu 3d": 14, "Ge 4p": 3, "Ge 4s": 1, "the rest": 7}, "states_at_the_fermi_level_per_eV_per_atom_of_its_element": {"Cu 3d": 0.023, "Ni 3d": 0.3, "Ge 4s": 0.002, "Ge 4p": 0.011, "S 3p": 0.025}}, "ground_state": {"method": "r²SCAN", "program": "our DFT code", "energy_above_hull_meV_per_atom": 9, "magnetic_order": "antiferromagnetic"}, "notes_on_the_results": {"notes": ["Part of Ge 4p lies far down, among the s bands, which pull its lower mark down to −14.5 eV, and can pull its centre too, which comes out at −7.40 eV, so neither is given as a value.", "Within 1.5 eV of the Fermi level the density of states, per eV and atom and averaged over about 0.1 eV, is highest (1.23) at the lower end of that range. Unaveraged, it is under 0.002, as in a gap or a very light band, from about +0.55 to +0.90 eV.", "The remaining notes are on the crystal's structure and ground state.", "The ground state's bands, in r²SCAN, touch or overlap only slightly, and that functional can close a real gap."]}, "run_times": {"this_property": ["Our DFT code, r²SCAN single point with density of states (28 atoms, 8×8×8 k-mesh, 14×14×14 k-mesh for the density of states, spin-polarised): 28 min on 16 vCPUs (AMD EPYC)."]}}